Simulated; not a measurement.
{"formula": "Cs2LiBiCl6", "space_group": "Fm-3m", "property": "orbital make-up of the electronic states", "method": {"name": "r²SCAN+rVV10, with Löwdin's projections of the states", "program": "our DFT code", "known_error": "In our tests on 61 crystals, our DFT code and VASP agreed within 0.05 eV on a centre and 1 point on a share nine times in ten, but another choice of orbitals often changes a share by 10 to 60% of itself, and typically moves a centre by 0.1 eV, or by 0.3 for an early metal's d and 0.7 for a metal's p."}, "notes": ["Our DFT code projects the states on free atoms' orbitals, made orthogonal by Löwdin's method, and our own script averages over energy, so counts and shares are approximate.", "A shell's centre is the mean energy of the middle 80% of its filled states, over all its element's atoms, and its marks are the means around their 10% and 90% points. Its count includes its share of the bonds, so a formally empty shell has one too.", "Energies are from the valence-band top, and states are counted down to −17 eV. A shell may have gaps between its marks, so its centre is a mean and needn't be a level. Weight in a distant band can pull a mark far out, and the centre too.", "The shares of the highest filled and the lowest empty state are means over any states that are degenerate with them. Those within 0.3 eV can differ, since a flatter band nearby can outweigh that state.", "The rest of the states lies in shells that aren't named, such as most elements' outer s, or in no orbital, as between the atoms. Most metals' empty p shells aren't projected on, so their neighbours' counts and shares take in part of that weight.", "The empty d shell of Cs isn't projected on, so the other atoms' shares take in part of that weight.", "These states are calculated without spin–orbit coupling, which would split Bi 6p and Cs 5p.", "The remaining notes are on the crystal's structure and ground state.", "Without spin–orbit coupling, the gap in r²SCAN+rVV10 of a compound of Pb, Bi or Po can be far wider than the real one, as it is in PbTe and Bi₂Te₃.", "With spin–orbit coupling a gap in r²SCAN+rVV10 is usually too narrow, so it needn't be nearer the real one than the gap without."], "values": {"filled_shells": {"Cs 5p": {"electrons_per_atom": 6.0, "centre_eV": -6.35, "lower_mark_eV": -6.4, "upper_mark_eV": -6.2}, "Bi 6s": {"electrons_per_atom": 2.0, "centre_eV": -8.76, "lower_mark_eV": -13.1, "upper_mark_eV": -0.6}, "Bi 6p": {"electrons_per_atom": 1.8, "centre_eV": null, "lower_mark_eV": null, "upper_mark_eV": -2.8}, "Cl 3p": {"electrons_per_atom": 5.6, "centre_eV": -1.59, "lower_mark_eV": -3.3, "upper_mark_eV": -0.7}}, "shares_within_0.3_eV_of_the_valence_band_top_percent": {"Cl 3p": 83, "Bi 6s": 16, "the rest": 2}, "shares_within_0.3_eV_of_the_conduction_band_bottom_percent": {"Bi 6p": 63, "Cl 3p": 18, "the rest": 19}, "shares_of_the_highest_filled_state_percent": {"Cl 3p": 83, "Bi 6s": 16, "the rest": 1}, "shares_of_the_lowest_empty_state_percent": {"Bi 6p": 63, "Cl 3p": 13, "the rest": 24}}, "structure": {"cell": {"a": 10.498}, "sites": [["Cs", "8c", 0.25, 0.25, 0.25], ["Li", "4a", 0, 0, 0], ["Bi", "4b", 0.5, 0.5, 0.5], ["Cl", "24e", 0.2432, 0, 0]], "relaxed_in": "r²SCAN+rVV10", "starting_structure": "a calculated one from the Materials Project"}, "ground_state": {"method": "r²SCAN+rVV10", "program": "our DFT code", "energy_above_hull_meV_per_atom": 0, "magnetic_order": "none"}, "notes_on_the_results": {"notes": ["Part of Bi 6p lies far down, among the s bands, which pull its lower mark down to −14.0 eV, and can pull its centre too, which comes out at −4.88 eV, so neither is given as a value.", "The highest energy at which Cs 5p holds most of the states is −6.26 eV, and the next band begins 2.25 eV above that."]}, "run_times": {"this_property": ["Our DFT code, r²SCAN+rVV10 single point with density of states (10 atoms, 4×4×4 k-mesh, 9×9×9 k-mesh for the density of states): 8 s on 16 vCPUs (AMD EPYC)."]}}